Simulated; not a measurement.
{"material": "amorphous B₄₉Ge₃₉Si₁₂ oxide", "family": "silicate glasses and oxynitrides", "design": {"base": "B", "second": "Ge", "second_percent": 39, "third": "Si", "third_percent": 12, "fourth": null, "fourth_percent": 0, "nitrogen": 0}, "nominal_atomic_percent": {"B": 17.79, "Ge": 14.16, "O": 63.7, "Si": 4.36}, "method": "One cell of this glass, which learned potentials quenched from the melt and DFT then relaxed. One cell's values scatter about the glass's. Springs kept the hot anions from pairing. So fast a quench leaves more disorder than a real glass has, and the composition may really crystallise or unmix. VASP then calculated the cells in r²SCAN+rVV10 at one k-point, without spin. A cell counts as relaxed if no force is over 0.15 eV/Å. A learned potential proposes how the ions follow a strain or a field, and directions in which it slides are pinned. That can leave one cell's modulus a fifth too high. The moduli are Voigt's averages, an upper bound. Neighbours are counted within 1.32 times the cation's usual distance to its three nearest anions, and their means are over the cations. The mean bond length averages each kind of bond's median. The formation energy is from the elements' crystals and molecules, whose runs had their own cutoff and k-meshes, with no correction. The electrons' responses are plain r²SCAN's. The spectrum is of independent electrons on a finer mesh, with the empty bands raised by HSE06's shift. Tauc's line is fitted where α is 30,000 to 200,000 per cm, and no gap is given where it ends well below the cells' lowest transitions. The index is at 633 nm, from ε∞ in a finite field, with that spectrum's dispersion.", "check_against_measurements": {"summary": "Against measurements on dense films and bulk glasses of oxides and oxynitrides, this method's mean error, and its root-mean-square error in a change, were: density 1% low and 5% (45 cases); Young's modulus 18% low and 21% (29 cases); index 1% high and 3% (34 cases); dielectric constant κ 3% low and 37% (76 cases); Tauc gap 13% low and 23% (31 cases, and 1 with no value). Over amorphous materials of all sorts, they were 1% high and 2% for 50 bond lengths, and 1% high and 13% for 53 coordination numbers. No formation energy or thermal conductivity was compared.", "properties": {"density": {"bar": "met", "least_change_taken_as_resolved": "12%"}, "Young's modulus": {"bar": "missed, with an error in a change of 21% (23% among films), against a bar of 11% and 64% for predicting no change", "least_change_taken_as_resolved": "26%"}, "refractive index": {"bar": "missed, with an error in a change of 4.1% among films, against a bar of 3.5% and 19% for predicting no change", "least_change_taken_as_resolved": "7%"}, "dielectric constant κ": {"bar": "missed, with an error in a change of 37% (45% among films), against a bar of 15% and 90% for predicting no change", "least_change_taken_as_resolved": "57%"}, "Tauc gap": {"bar": "missed, with an error in a change of 23%, against a bar of 9% and 39% for predicting no change", "least_change_taken_as_resolved": "26%"}, "mean bond length": {"bar": "missed, with an error in a change of 2.7% among films, against a bar of 2% and 22% for predicting no change", "least_change_taken_as_resolved": "4%"}, "mean coordination number": {"bar": "missed, with an error in a change of 13% (15% among films), against a bar of 10% and 69% for predicting no change", "least_change_taken_as_resolved": "17%"}}}, "atoms_in_the_cell": {"B": 18, "Ge": 14, "O": 63, "Si": 4}, "density_g_per_cm3": 2.51, "youngs_modulus_gpa": 34.758, "mean_coordination": 3.5, "mean_bond_length_angstrom": 1.57, "formation_energy_ev_per_atom": -2.221, "static_dielectric_constant": 3.875, "refractive_index": 1.484, "tauc_gap_ev": 6.09, "bulk_modulus_gpa": 22.381, "shear_modulus_gpa": 14.002, "electronic_dielectric_constant": 2.175, "hse06_gap_between_levels_at_gamma_ev": 6.228, "failures": [], "structure_from_the_learned_potential": {"cubic_cell_side_angstrom": 11.518, "positions_angstrom": {"B": [[9.629, 9.26, 7.807], [4.815, 7.448, 8.571], [8.467, 8.29, 4.824], [8.429, 10.474, 5.858], [1.904, 7.45, 6.347], [10.935, 3.051, 10.61], [3.928, 1.887, 7.76], [8.836, 4.216, 9.995], [2.954, 8.47, 1.705], [4.467, 4.932, 4.216], [11.055, 4.503, 6.628], [7.031, 1.001, 5.318], [5.166, 1.039, 3.675], [0.08, 11.097, 4.59], [0.284, 5.165, 10.749], [5.948, 2.657, 6.701], [10.96, 0.464, 10.968], [6.978, 6.651, 1.262]], "Ge": [[10.641, 7.247, 6.132], [9.947, 9.435, 10.618], [6.043, 7.246, 4.042], [3.889, 10.035, 8.615], [0.098, 1.927, 5.795], [3.568, 1.21, 1.438], [1.276, 11.049, 7.129], [4.613, 6.929, 11.466], [1.132, 10.023, 9.992], [3.044, 2.71, 5.168], [4.585, 4.162, 1.425], [9.282, 6.48, 11.432], [3.489, 8.714, 4.316], [4.861, 4.854, 8.165]], "O": [[5.234, 8.768, 4.319], [6.874, 2.291, 5.793], [9.964, 11.072, 11.267], [6.368, 6.853, 0.035], [10.098, 3.75, 9.743], [4.828, 8.703, 8.047], [7.974, 0.232, 5.912], [2.917, 10.323, 3.944], [7.853, 3.306, 10.184], [0.729, 0.092, 10.639], [5.347, 6.475, 7.78], [3.029, 2.383, 6.879], [5.012, 0.79, 2.343], [3.008, 8.076, 5.858], [6.11, 3.782, 0.654], [0.776, 7.384, 5.595], [3.839, 5.531, 0.65], [5.826, 1.793, 10.484], [3.058, 7.757, 2.887], [3.549, 1.649, 9.046], [4.213, 1.702, 4.395], [5.25, 1.702, 7.404], [5.437, 4.32, 9.712], [5.671, 3.986, 6.877], [1.407, 2.394, 4.705], [0.746, 10.424, 5.589], [10.95, 5.944, 11.518], [7.638, 7.217, 4.705], [10.186, 8.012, 7.643], [10.824, 0.687, 4.832], [0.309, 10.669, 3.31], [10.621, 3.293, 6.144], [1.025, 5.705, 9.734], [1.966, 6.939, 7.62], [5.011, 4.37, 3.097], [6.182, 6.911, 2.336], [3.779, 8.277, 0.653], [8.595, 5.567, 10.097], [2.793, 9.612, 9.916], [5.08, 11.067, 9.342], [9.238, 9.665, 9.046], [3.369, 2.93, 1.284], [8.266, 6.192, 1.335], [10.247, 5.562, 6.334], [3.721, 0.484, 11.396], [9.374, 10.106, 6.77], [0.086, 8.836, 10.699], [3.025, 10.852, 7.302], [0.712, 4.597, 7.332], [2.128, 0.588, 2.167], [10.648, 1.787, 10.992], [0.541, 10.045, 8.327], [0.649, 1.153, 7.274], [6.307, 0.563, 4.254], [9.809, 8.05, 4.843], [3.129, 4.708, 8.334], [3.403, 4.389, 4.895], [9.048, 8.215, 11.441], [4.249, 7.116, 9.777], [4.971, 6.074, 4.753], [2.048, 9.508, 1.599], [7.975, 9.565, 4.937], [0.444, 3.814, 11.083]], "Si": [[4.565, 0.89, 10.086], [1.71, 5.471, 8.282], [1.832, 10.633, 2.752], [6.307, 3.318, 10.626]]}}, "structure_relaxed_by_dft": {"cubic_cell_side_angstrom": 11.554, "positions_angstrom": {"B": [[9.733, 9.375, 7.864], [4.831, 7.493, 8.547], [8.396, 8.208, 4.929], [8.471, 10.457, 5.91], [1.888, 7.497, 6.361], [11.042, 3.061, 10.693], [3.893, 1.893, 7.865], [8.896, 4.179, 10.067], [2.908, 8.525, 1.65], [4.352, 4.914, 4.213], [11.132, 4.491, 6.746], [7.04, 0.953, 5.368], [5.144, 1.067, 3.768], [0.104, 11.171, 4.578], [0.306, 5.222, 10.76], [5.94, 2.65, 6.757], [11.095, 0.461, 11.008], [6.973, 6.678, 1.187]], "Ge": [[10.636, 7.254, 6.305], [10.049, 9.512, 10.651], [5.975, 7.218, 3.954], [3.955, 10.103, 8.606], [0.066, 1.902, 5.867], [3.577, 1.244, 1.421], [1.331, 11.071, 7.117], [4.606, 6.998, 11.45], [1.182, 10.014, 9.941], [3.018, 2.688, 5.277], [4.534, 4.209, 1.36], [9.314, 6.524, 11.391], [3.44, 8.748, 4.254], [4.918, 4.883, 8.178]], "O": [[5.19, 8.76, 4.203], [6.874, 2.225, 5.884], [10.129, 11.102, 11.41], [6.366, 6.949, 11.525], [10.158, 3.71, 9.82], [4.848, 8.747, 8.012], [8.011, 0.181, 5.924], [2.94, 10.381, 3.854], [7.91, 3.282, 10.318], [0.775, 0.074, 10.516], [5.376, 6.509, 7.77], [2.979, 2.38, 6.991], [4.984, 0.94, 2.418], [2.965, 8.138, 5.812], [6.105, 3.872, 0.657], [0.702, 7.476, 5.692], [3.817, 5.587, 0.573], [5.812, 1.845, 10.548], [2.972, 7.795, 2.83], [3.529, 1.604, 9.151], [4.21, 1.652, 4.579], [5.221, 1.748, 7.508], [5.554, 4.367, 9.709], [5.684, 3.994, 6.877], [1.4, 2.318, 4.781], [0.838, 10.511, 5.542], [10.983, 6.004, 11.502], [7.556, 7.173, 4.644], [10.182, 8.071, 7.791], [10.835, 0.685, 4.861], [0.311, 10.748, 3.287], [10.666, 3.3, 6.229], [1.043, 5.747, 9.731], [2.04, 6.922, 7.599], [4.792, 4.295, 3.074], [6.134, 6.8, 2.265], [3.764, 8.334, 0.617], [8.636, 5.538, 10.104], [2.863, 9.662, 9.908], [5.15, 11.117, 9.365], [9.425, 9.922, 9.073], [3.372, 2.94, 1.078], [8.281, 6.276, 1.26], [10.306, 5.568, 6.589], [3.83, 0.392, 11.49], [9.5, 10.143, 6.757], [0.135, 8.846, 10.691], [3.094, 10.946, 7.299], [0.804, 4.558, 7.36], [2.112, 0.636, 2.121], [10.835, 1.791, 11.104], [0.656, 9.944, 8.247], [0.605, 1.098, 7.341], [6.295, 0.546, 4.303], [9.728, 7.916, 4.994], [3.195, 4.719, 8.413], [3.361, 4.371, 4.998], [9.068, 8.258, 11.322], [4.257, 7.172, 9.756], [4.881, 6.075, 4.68], [2.014, 9.579, 1.537], [7.92, 9.485, 5.109], [0.486, 3.884, 11.13]], "Si": [[4.602, 0.872, 10.158], [1.772, 5.475, 8.305], [1.821, 10.707, 2.694], [6.343, 3.355, 10.681]]}}, "run_times": ["melt and quench on the learned potential PET-MAD-S 1.6 (with VASP's single points, to correct its pressure), 6 runs (99 to 102 atoms): 7,743 to 10,690 s each on 4 vCPUs (AMD EPYC).", "r²SCAN+rVV10 relaxation in VASP, 6 runs (99 to 102 atoms): 520 to 2,666 s each on 16 vCPUs (AMD EPYC, Intel Xeon).", "r²SCAN response to a field in VASP, 4 runs (99 to 102 atoms): 1,178 to 3,291 s each on 16 vCPUs (AMD EPYC, Intel Xeon).", "r²SCAN response to a field in VASP (again, by damped steps, as the Born charges had missed their sum rule) (99 atoms): 3,866 s on 16 vCPUs (AMD EPYC).", "r²SCAN+rVV10 force constants in VASP, 4 runs (99 to 102 atoms): 1,323 to 1,809 s each on 16 vCPUs (AMD EPYC).", "r²SCAN+rVV10 elastic constants in VASP, 6 runs (99 to 102 atoms): 1,653 to 2,664 s each on 16 vCPUs (AMD EPYC, Intel Xeon).", "HSE06 levels in VASP, 4 runs (99 to 102 atoms): 159 to 338 s each on 16 vCPUs (AMD EPYC, Intel Xeon).", "r²SCAN optical spectrum in VASP, 4 runs (99 to 102 atoms): 500 to 818 s each on 16 vCPUs (AMD EPYC, Intel Xeon)."]}